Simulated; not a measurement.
{"material": "amorphous SiO₂/largely crystalline HfO₂ with an oxide layer of 50% Al and 50% Po", "family": "dipole layers between amorphous silica and largely crystalline hafnia", "design": {"dopant": "Al", "codopant": "Po", "share": 50}, "added_cations_1e14_per_cm2": {"Al": 3.63, "Po": 3.63}, "method": "Learned potentials made this structure. NEP89 quenched the two films, and PET-MAD relaxed them, and then, with every mass set to 25 u, melted the middle of the stack at 5000 K, held it at 3200 K for 4.5 ps, cooled it to 1400 K in 9 ps and then to 100 K, and relaxed it. r²SCAN at 500 eV (PAW, Γ point, dipole correction) then relaxed it for up to 12 steps, towards 0.12 eV/Å. Atoms tagged 0 stayed where the potentials put them, and those tagged 2 moved as one body. The undoped stacks' and crystalline oxides' values were calculated beforehand in the DFT code, with the same PAW files. A threshold shift is the vacuum step of a blank, which is the same stack with a layer of HfO₂, less this stack's.", "check_against_measurements": "This method missed its check: for six elements, differences between mean shifts were 0.32 V off, where 0.25 was allowed and predicting no change gives 0.44. That supports a large change's direction, and not its size. The other quantities are unchecked. Measured with Al alone, in other stacks: +40 mV for each 10¹⁴/cm² (Suarez-Segovia et al., IEEE Electron Device Letters), and +0.12 V for 0.56 nm of its oxide (Zheng et al., IEEE Transactions on Electron Devices, 2022). No measured shift was compared for Po.", "limits": "There is no silicon channel, gate metal or fixed charge, and the layer was put at the interface by hand. The potentials have no explicit long-range electrostatics. PET-MAD's energies favour large dipoles more than r²SCAN's do, so it probably exaggerates differences between layers. The slab's free faces can set its gap. The melt's height is fixed by an assumed volume for each oxide, which the added thickness mostly repeats.", "note": "This is one small glass. Its step scatters from glass to glass by 0.6 to 1.2 V, depending on the layer, so only the mean of many is a prediction. A state's shares are as the DFT code divides it among the atoms, and another division would give other shares.", "zero_of_the_shifts": "The blank only adds HfO₂ to HfO₂, which should shift nothing, yet its vacuum step lies 0.26 ± 0.05 V from that of the stack with no layer, for an unknown cause. So the zero of these shifts is unsure by about that much, and those from the blank were mostly more negative than the measured ones.", "threshold_shift_of_all_cells_V": {"mean": -0.625, "standard_error": 0.078, "cells": 123, "mean_from_the_stack_with_no_layer": -0.358}, "left_out_of_the_mean_because": "the gap was under 0.2 eV", "r2SCAN": {"vacuum_step_hafnia_less_silica_eV": 1.157, "slab_gap_eV": 0.033, "highest_filled_state_shares": {"O": 0.95, "Si": 0.0, "Hf": 0.05, "Al": 0.0, "Po": 0.0}, "lowest_empty_state_shares": {"O": 0.51, "Si": 0.02, "Hf": 0.0, "Al": 0.0, "Po": 0.48}, "threshold_shift_V": -2.585, "largest_force_left_eV_per_angstrom": 0.083, "dopants": {"Al": {"effective_coordination_number": 4.38, "oxygen_bond_angstrom": 1.806, "share_of_its_oxygens_on_Si": 0.31, "share_of_its_oxygens_on_Hf": 0.62}, "Po": {"effective_coordination_number": 3.58, "oxygen_bond_angstrom": 2.066, "share_of_its_oxygens_on_Si": 0.33, "share_of_its_oxygens_on_Hf": 0.4}}, "Si_O_Si_bridges": 40, "oxygens_on_one_Si": 16, "O_O_bonds": 0}, "structure_from_the_learned_potentials": {"cell_angstrom": [10.5, 10.5, 29.0], "elements": "O Si Si Si O O O Si O O O Si Si O Si O Si Si Si O Si O O Si O O O Si Si O O O O O Si O O Si O O Si O O O O Si O O Si O O O O Si O Si O O O Si Si O O Si O O O O O O O O O O O O O O O Hf O O O Hf O O O Hf O O Hf O Hf O O O O Hf O O O Hf O O Hf O O Hf Hf Hf O O O Hf O Hf O O O O O Hf Hf Hf Hf O O O Hf Hf O O Hf O O O Hf Hf Hf O Hf O O O O O O Al O O O Po Al O Al O Po O O O O Po Po O Al O", "tags": "0011110000011011100100011010011000111010011111001101010011111000110111101221211111121212122121112112222112212112212122121212211112221222112122211111111111111111111111", "positions_angstrom": [[3.377, 3.662, 5.784], [4.443, 4.417, 6.768], [7.231, 6.696, 8.959], [0.004, 1.642, 13.452], [9.746, 8.81, 11.303], [4.417, 4.368, 10.803], [4.053, 10.207, 8.232], [3.452, 9.07, 7.23], [10.32, 10.194, 5.597], [0.429, 7.787, 6.881], [9.6, 4.135, 7.095], [5.863, 8.14, 13.008], [4.867, 0.577, 9.299], [0.727, 4.237, 5.14], [7.126, 5.734, 11.9], [6.225, 0.811, 8.385], [0.425, 7.698, 11.214], [1.226, 7.245, 8.229], [0.24, 4.218, 8.214], [4.894, 5.718, 16.6], [5.361, 7.169, 6.712], [0.87, 9.965, 8.052], [9.397, 2.346, 5.107], [8.603, 9.27, 10.286], [0.795, 1.26, 9.845], [4.699, 8.564, 6.325], [8.405, 5.027, 12.621], [9.644, 3.925, 5.508], [10.428, 0.563, 8.727], [6.464, 1.758, 12.509], [9.054, 10.389, 9.162], [4.219, 6.012, 6.645], [7.773, 5.666, 7.74], [6.551, 6.678, 5.72], [0.764, 2.719, 10.543], [5.898, 4.947, 12.68], [10.199, 3.592, 9.602], [0.819, 9.331, 6.552], [9.056, 2.18, 13.817], [2.749, 7.837, 8.067], [1.814, 3.294, 5.987], [8.115, 7.981, 9.404], [0.424, 2.431, 12.055], [1.178, 2.12, 14.499], [10.366, 6.219, 11.548], [4.31, 4.511, 12.413], [6.019, 4.172, 6.375], [0.948, 5.666, 8.325], [6.344, 0.298, 11.871], [5.177, 10.493, 10.757], [9.992, 1.498, 7.474], [1.623, 8.034, 12.211], [1.41, 1.772, 5.576], [3.662, 3.439, 9.745], [2.364, 9.515, 6.101], [7.235, 5.285, 6.23], [6.128, 9.744, 13.078], [2.13, 3.516, 10.261], [0.779, 7.792, 9.647], [9.883, 5.75, 13.056], [6.4, 1.227, 16.94], [4.112, 3.984, 8.292], [5.928, 7.349, 8.24], [10.37, 1.303, 5.893], [7.031, 5.773, 10.273], [0.456, 4.748, 13.697], [1.483, 3.366, 7.585], [7.636, 10.208, 11.118], [4.482, 7.894, 12.247], [3.697, 3.255, 13.183], [4.042, 1.901, 9.637], [8.346, 4.826, 5.114], [8.274, 4.213, 15.424], [3.345, 5.391, 22.076], [10.344, 0.14, 22.073], [5.083, 1.821, 20.13], [6.844, 7.918, 21.886], [5.75, 3.882, 15.213], [3.653, 4.056, 18.328], [3.343, 7.66, 19.736], [1.358, 3.806, 19.439], [1.584, 1.437, 20.338], [0.0, 1.249, 18.115], [10.345, 3.917, 23.462], [10.475, 6.004, 18.012], [8.593, 2.623, 23.833], [5.907, 2.671, 17.569], [1.594, 1.253, 22.355], [2.788, 6.785, 17.976], [5.093, 7.875, 23.841], [3.345, 3.915, 23.458], [8.848, 3.459, 18.633], [5.096, 1.252, 22.356], [5.154, 6.868, 20.087], [1.554, 6.806, 20.26], [2.581, 10.348, 16.208], [3.343, 2.664, 21.872], [7.228, 2.72, 14.124], [5.101, 0.254, 16.935], [1.598, 5.063, 23.892], [3.344, 0.137, 22.07], [8.594, 6.509, 22.373], [1.594, 2.623, 23.826], [2.37, 5.506, 15.836], [10.19, 7.46, 19.503], [8.595, 10.32, 23.89], [10.345, 5.393, 22.08], [7.009, 6.489, 19.288], [10.343, 9.172, 23.468], [1.395, 1.585, 16.586], [3.486, 9.483, 19.274], [5.094, 2.622, 23.828], [10.337, 2.668, 21.874], [9.305, 4.557, 17.128], [5.095, 5.062, 23.891], [9.247, 9.945, 17.68], [10.335, 7.919, 21.887], [8.592, 7.876, 23.848], [7.599, 5.899, 17.365], [6.843, 2.666, 21.873], [8.345, 8.265, 18.751], [8.594, 1.256, 22.358], [6.91, 2.649, 19.596], [5.096, 6.504, 22.369], [6.846, 3.915, 23.461], [8.562, 1.568, 20.304], [8.876, 8.811, 15.986], [6.865, 1.32, 15.404], [3.182, 2.567, 19.699], [3.344, 9.171, 23.465], [6.846, 5.391, 22.078], [1.596, 10.318, 23.886], [10.357, 2.396, 19.724], [5.093, 10.318, 23.887], [1.592, 7.876, 23.84], [8.596, 5.064, 23.893], [2.216, 4.001, 14.423], [1.84, 4.987, 17.844], [6.844, 9.17, 23.467], [0.595, 3.646, 16.746], [1.594, 6.505, 22.37], [6.845, 0.138, 22.073], [3.342, 7.916, 21.884], [8.666, 6.276, 20.301], [2.851, 1.408, 18.104], [3.225, 5.6, 13.01], [6.59, 4.556, 19.541], [3.009, 7.345, 12.97], [5.691, 7.834, 14.603], [3.152, 2.986, 15.961], [7.19, 3.037, 9.998], [6.669, 5.771, 15.495], [3.565, 10.303, 17.782], [7.073, 7.301, 12.339], [3.472, 6.876, 16.306], [4.222, 8.475, 16.811], [10.47, 8.98, 14.755], [10.464, 0.171, 16.032], [0.292, 9.053, 18.583], [2.989, 7.849, 14.701], [9.584, 7.034, 13.99], [4.252, 9.558, 15.128], [7.501, 2.364, 8.264], [10.471, 0.019, 13.289], [4.598, 3.75, 16.764], [7.563, 0.738, 17.942]]}, "structure_after_r2SCAN": {"cell_angstrom": [10.5, 10.5, 29.0], "elements": "O Si Si Si O O O Si O O O Si Si O Si O Si Si Si O Si O O Si O O O Si Si O O O O O Si O O Si O O Si O O O O Si O O Si O O O O Si O Si O O O Si Si O O Si O O O O O O O O O O O O O O O Hf O O O Hf O O O Hf O O Hf O Hf O O O O Hf O O O Hf O O Hf O O Hf Hf Hf O O O Hf O Hf O O O O O Hf Hf Hf Hf O O O Hf Hf O O Hf O O O Hf Hf Hf O Hf O O O O O O Al O O O Po Al O Al O Po O O O O Po Po O Al O", "tags": "0011110000011011100100011010011000111010011111001101010011111000110111101221211111121212122121112112222112212112212122121212211112221222112122211111111111111111111111", "positions_angstrom": [[3.377, 3.662, 5.784], [4.443, 4.417, 6.768], [7.225, 6.698, 8.958], [-0.195, 1.702, 13.467], [9.678, 8.822, 11.305], [4.228, 4.429, 10.792], [4.053, 10.207, 8.232], [3.452, 9.07, 7.23], [10.32, 10.194, 5.597], [0.429, 7.787, 6.881], [9.6, 4.135, 7.095], [5.684, 8.123, 12.972], [4.72, 0.718, 9.289], [0.727, 4.237, 5.14], [7.0, 5.711, 11.877], [6.019, 1.259, 8.426], [0.337, 7.686, 11.205], [1.226, 7.245, 8.229], [0.24, 4.218, 8.214], [4.701, 5.716, 16.64], [5.361, 7.169, 6.712], [0.87, 9.965, 8.052], [9.397, 2.346, 5.107], [8.54, 9.298, 10.302], [0.754, 1.3, 9.851], [4.699, 8.564, 6.325], [8.286, 5.068, 12.621], [9.644, 3.925, 5.508], [10.428, 0.563, 8.727], [6.301, 1.726, 12.592], [9.05, 10.4, 9.187], [4.219, 6.012, 6.645], [7.773, 5.666, 7.74], [6.551, 6.678, 5.72], [0.644, 2.753, 10.557], [5.778, 4.9, 12.639], [10.064, 3.58, 9.56], [0.819, 9.331, 6.552], [8.85, 2.227, 13.813], [2.749, 7.837, 8.067], [1.814, 3.294, 5.987], [8.079, 7.999, 9.409], [0.227, 2.471, 12.043], [0.958, 2.205, 14.515], [10.23, 6.219, 11.492], [4.166, 4.507, 12.42], [6.019, 4.172, 6.375], [0.948, 5.666, 8.325], [6.237, 0.306, 11.883], [5.109, 10.606, 10.713], [9.992, 1.498, 7.474], [1.495, 7.996, 12.247], [1.41, 1.772, 5.576], [3.498, 3.493, 9.721], [2.364, 9.515, 6.101], [7.235, 5.285, 6.23], [6.008, 9.709, 13.037], [1.948, 3.636, 10.215], [0.75, 7.793, 9.644], [9.754, 5.8, 13.032], [6.181, 1.305, 17.0], [4.112, 3.984, 8.292], [5.928, 7.349, 8.24], [10.37, 1.303, 5.893], [6.999, 5.736, 10.234], [0.336, 4.809, 13.667], [1.483, 3.366, 7.585], [7.546, 10.261, 11.088], [4.289, 7.939, 12.218], [3.49, 3.244, 13.118], [3.713, 1.911, 9.651], [8.346, 4.826, 5.114], [8.051, 4.244, 15.444], [3.03, 5.527, 22.097], [10.029, 0.276, 22.094], [4.774, 1.964, 20.135], [6.529, 8.054, 21.907], [5.51, 3.925, 15.185], [3.362, 4.135, 18.318], [3.06, 7.79, 19.767], [1.072, 3.939, 19.502], [1.281, 1.553, 20.35], [-0.29, 1.365, 18.114], [10.03, 4.053, 23.483], [10.193, 6.113, 18.025], [8.278, 2.759, 23.854], [5.679, 2.757, 17.589], [1.28, 1.389, 22.377], [2.548, 6.912, 17.979], [4.779, 8.011, 23.862], [3.03, 4.051, 23.48], [8.568, 3.578, 18.655], [4.781, 1.388, 22.377], [4.848, 6.983, 20.1], [1.26, 6.904, 20.251], [2.445, 10.342, 16.272], [3.028, 2.8, 21.894], [7.017, 2.764, 14.189], [4.882, 0.326, 17.025], [1.283, 5.199, 23.914], [3.03, 0.273, 22.091], [8.28, 6.645, 22.394], [1.279, 2.759, 23.848], [2.2, 5.534, 15.874], [9.902, 7.572, 19.543], [8.28, 10.456, 23.911], [10.03, 5.529, 22.101], [6.708, 6.629, 19.285], [10.029, 9.308, 23.49], [1.136, 1.687, 16.63], [3.288, 9.596, 19.283], [4.78, 2.758, 23.849], [10.022, 2.804, 21.896], [9.051, 4.647, 17.157], [4.78, 5.198, 23.912], [9.014, 10.014, 17.679], [10.021, 8.055, 21.908], [8.277, 8.012, 23.869], [7.369, 5.997, 17.37], [6.528, 2.802, 21.894], [8.077, 8.394, 18.702], [8.279, 1.392, 22.38], [6.613, 2.805, 19.663], [4.782, 6.64, 22.39], [6.531, 4.051, 23.482], [8.261, 1.699, 20.325], [8.669, 8.904, 15.924], [6.623, 1.359, 15.448], [2.867, 2.711, 19.754], [3.03, 9.307, 23.486], [6.532, 5.527, 22.099], [1.281, 10.454, 23.908], [10.057, 2.499, 19.751], [4.779, 10.454, 23.909], [1.277, 8.012, 23.861], [8.282, 5.2, 23.915], [2.07, 4.04, 14.45], [1.563, 5.128, 17.927], [6.53, 9.306, 23.488], [0.381, 3.735, 16.802], [1.28, 6.641, 22.391], [6.531, 0.274, 22.094], [3.027, 8.052, 21.906], [8.349, 6.435, 20.316], [2.553, 1.548, 18.133], [3.165, 5.629, 13.093], [6.3, 4.702, 19.537], [2.882, 7.367, 13.046], [5.528, 7.75, 14.534], [2.972, 2.984, 15.935], [6.905, 3.064, 10.515], [6.444, 5.799, 15.521], [3.334, 10.513, 17.869], [6.873, 7.289, 12.246], [3.306, 6.895, 16.352], [4.261, 8.386, 16.82], [10.294, 9.056, 14.768], [10.324, 0.224, 16.034], [0.045, 9.152, 18.607], [2.823, 7.906, 14.755], [9.467, 7.11, 13.92], [4.115, 9.57, 15.27], [7.528, 2.521, 8.837], [10.305, 0.081, 13.297], [4.353, 3.81, 16.79], [7.357, 0.8, 17.95]]}, "run_times": ["melt and quench of 2 cells with the learned potential PET-MAD, 64 runs (166 atoms): 2,505 to 5,119 s each on 4 vCPUs (AMD EPYC, Intel Xeon).", "r²SCAN relaxation, 127 runs (166 atoms): 404 to 3,787 s each on 16 vCPUs (AMD EPYC, Intel Xeon).", "HSE06 single point, 4 runs (166 atoms): 652 to 1,815 s each on 16 vCPUs (AMD EPYC, Intel Xeon)."]}